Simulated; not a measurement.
{"formula": "BaBr2", "space_group": "Pnma", "property": "the cohesive energy", "method": {"name": "diffusion Monte Carlo on cohesion, starting from the crystal as relaxed in r²SCAN+rVV10", "program": "QMCPACK 4.4.0; Quantum ESPRESSO 7.5", "as_run": ["QMCPACK calculated the energy by diffusion Monte Carlo, with the nodes of LDA's orbitals, for the structure that r²SCAN+rVV10 relaxed, and moved no atom."], "by_quantity": ["cohesive energy: diffusion Monte Carlo"], "in_general": "Fixed-node diffusion Monte Carlo on LDA's orbitals with ccECP pseudopotentials, extrapolated from two supercells and two time steps, without vibrations or spin–orbit coupling. In our tests this set-up missed twelve simple crystals' measurements without zero-point energy (Goldzak et al., 2022) by 0.05 eV per atom on average and 0.12 at most. r²SCAN's average was 0.06. This set-up missed some compounds of Ti or later groups' metals by up to 0.8. Quantum ESPRESSO gives the crystal's orbitals and size corrections, and QMCPACK its energy. The free atoms are QMCPACK's on PySCF's orbitals, or PySCF's alone for H, Li, Be, Na and Mg. Our own scripts extrapolate the energies.", "caveats": ["Spin–orbit coupling, which is left out, lowers the free atoms by about 0.10 eV per atom, by measured or calculated levels, so the cohesive energy of BaBr₂ is too high by up to about that much, here and in a functional alike.", "The error is that of the walks' statistics and of the extrapolation from two supercells to an endless crystal, with an allowance for the fixed nodes and the pseudopotentials. That allowance, 0.06 eV per atom, mostly cancels between two forms of one formula. But a run scatters by about 0.02, or about its statistical error where that is larger, and such scatter doesn't cancel."]}, "notes": ["QMCPACK calculated the energy by diffusion Monte Carlo, with the nodes of LDA's orbitals, for the structure that r²SCAN+rVV10 relaxed, and moved no atom.", "The error is that of the walks' statistics and of the extrapolation from two supercells to an endless crystal, with an allowance for the fixed nodes and the pseudopotentials. That allowance, 0.06 eV per atom, mostly cancels between two forms of one formula. But a run scatters by about 0.02, or about its statistical error where that is larger, and such scatter doesn't cancel. The statistical error is a chosen aim, which longer walks would lower."], "structure": {"cell": {"a": 8.232, "b": 4.932, "c": 9.921}, "sites": [["Ba", "4c", 0.2487, 0.25, 0.1199], ["Br", "4c", 0.0292, 0.25, 0.8294], ["Br", "4c", 0.1438, 0.25, 0.4312]], "relaxed_in": "r²SCAN+rVV10", "starting_structure": "a measured one from the Crystallography Open Database"}, "values": {"cohesive_energy_by_diffusion_Monte_Carlo_in_eV_per_atom": 4.22, "correction_by_diffusion_Monte_Carlo_to_the_cohesive_energy_in_eV_per_atom": -0.07}, "notes_on_the_results": {"notes": ["Cohesive energy by diffusion Monte Carlo: 4.22 ± 0.09 eV per atom, from free atoms with the same pseudopotentials, without zero-point motion.", "r²SCAN+rVV10 itself gives 4.29 eV per atom, so the correction by diffusion Monte Carlo is −0.07 ± 0.09.", "The walks were in supercells of 12 and 36 atoms at a time step of 0.025 Ha⁻¹, and in the smaller at 0.05 too. Their cohesive energies were first corrected in LDA, by +0.039 and +0.004 eV per atom for their k-points, and by −0.460 and −0.153 for their size, after Kwee, Zhang and Krakauer (2008). The extrapolation to an endless crystal then changes the larger's by +0.050, and that to no time step by +0.021. The walks' statistics alone give an error of 0.034. Spin–orbit coupling, which is left out, lowers the free atoms by about 0.10 eV per atom, by measured or calculated levels, so the cohesive energy of BaBr₂ is too high by up to about that much, here and in a functional alike."], "on_the_method": {"uncertainty_of_the_calculation": {"cohesive energy": "0.09 eV per atom"}}}, "run_times": {"this_calculation": ["Quantum ESPRESSO, LDA ground states without and with the KZK finite-size correction (12 atoms, 32 k-points, 150 Ry cutoff): 4.6 min on 16 vCPUs (AMD EPYC)."]}}